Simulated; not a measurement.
{"formula": "NbVC2", "space_group": "R-3m", "property": "plasma frequency and Fermi velocity", "method": {"name": "r²SCAN", "program": "The DFT code and BoltzTraP2 26.3.1", "known_error": "In our tests on 28 metals, its plasma frequencies missed the measured ones by 13% in the median and were mostly too high, most of all in the magnets Fe and FeSn, at 1.7 and 2.6 times the measured."}, "notes": ["BoltzTraP2 interpolated the bands from 1744 irreducible k-points. The sums over the Fermi surface are at 300 K, without spin–orbit coupling, averaged over magnetic domains. The plasma frequency is Drude's, unscreened. All electrons are taken to have one mean free path λ, which isn't calculated. Correlations that make electrons heavier are left out.", "These are the figures of the magnetic order that is given, and can change much with that order."], "caution": "The crystal's structure or ground state is in some doubt; see the notes after the results.", "values": {"plasma_frequency_eV": 4.71, "rms_fermi_velocity_1e5_m_per_s": 4.63, "resistivity_times_mean_free_path_1e-16_ohm_m2": 10.8, "lowest_plasma_frequency_eV": 4.65, "highest_plasma_frequency_eV": 4.73, "resistivity_times_mean_free_path_along_best_axis_1e-16_ohm_m2": 10.7, "resistivity_times_mean_free_path_along_worst_axis_1e-16_ohm_m2": 11.1}, "structure": {"cell": {"a": 3.071, "c": 14.882}, "sites": [["Nb", "3a", 0, 0, 0], ["V", "3b", 0, 0, 0.5], ["C", "6c", 0, 0, 0.2451]], "relaxed_in": "r²SCAN", "starting_structure": "a calculated one from the Alexandria database"}, "ground_state": {"method": "r²SCAN", "program": "dft", "energy_above_hull_meV_per_atom": 84, "magnetic_order": "antiferromagnetic", "kind_of_order_is_decided_in_this_method": false}, "notes_on_the_results": {"notes": ["The plasma frequency is 4.73 eV in the ab plane and 4.65 along c, with a root mean square of 4.71. On their own k-mesh, these sums have 0.40 states per eV and atom at the Fermi level.", "The resistivity times λ is 10.7 × 10⁻¹⁶ Ω m² in the ab plane and 11.1 along c, with a harmonic mean of 10.8.", "The remaining notes are on the crystal's structure and ground state.", "The magnetic order is undecided, since the lowest states are too close to rank with confidence. DFT often gives a metal weak moments that the real one lacks, so this one's may not be real."]}, "run_times": {"this_property": ["r²SCAN single point with band energies, 6 runs (8 atoms, 2,662 k-points, spin-polarised): from 24 s (bands at 273 k-points) to 53 s (bands at 702 k-points) on 16 vCPUs, summing to 3.5 min.", "BoltzTraP2, band interpolation and Boltzmann transport, 3 runs (8 atoms, 12 bands): from 6 s (273 irreducible k-points) to 18 s (1,744 irreducible k-points) on 4 vCPUs (AMD EPYC), summing to 32 s.", "Together these used 58 vCPU-minutes."]}}